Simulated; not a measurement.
{"formula": "CrTaO5", "space_group": "Pnma", "property": "band gap", "method": {"name": "HSE06, without phonons or spin–orbit coupling", "program": "dft", "known_error": "In our tests on 44 magnetic insulators of 3d metals, HSE06 missed the measured gap, mostly an edge of absorption, by 0.7 eV on average, and was usually too wide."}, "notes": ["The least direct gap is taken within one spin.", "HSE06's band edges were sought on its k-mesh, at points where the ground state's bands lie at or near their edges, and where its own levels pointed to a narrower gap. So a place that symmetry doesn't fix is usually taken from those bands, and is only rough.", "HSE06 can hold up moments and open a false gap in a compound that is really a metal, as many with one d electron or a mixed valence are.", "HSE06 with spin–orbit coupling isn't set up here for magnets.", "Spin–orbit coupling, which is left out, may change this gap.", "Coordinates of k are in the reciprocal axes of the conventional cell.", "The remaining notes are on the crystal's structure and ground state.", "r²SCAN+U can choose the wrong magnetic order, or give one to a crystal that really has none."], "caution": "The crystal's structure or ground state is in some doubt; see the notes after the results.", "values": {"band_gap_eV": 1.18, "gap_type": "indirect", "valence_top_at": "near k = (0, 0.37, 0)", "conduction_bottom_at": "Γ", "least_direct_gap_eV": 1.31, "least_direct_gap_at": "Γ", "band_gap_with_spin_orbit_eV": null, "sizes_of_the_largest_moments_within_atomic_spheres_μB": {"Cr": 0.76}}, "structure": {"cell": {"a": 11.785, "b": 5.594, "c": 6.901}, "sites": [["Cr", "4c", 0.1541, 0.25, 0.4651], ["Ta", "4c", 0.4418, 0.25, 0.6578], ["O", "4a", 0, 0, 0], ["O", "4c", 0.0753, 0.25, 0.6733], ["O", "4c", 0.2943, 0.25, 0.5292], ["O", "8d", 0.1256, -0.0009, 0.3458]], "relaxed_in": "r²SCAN+U (U = 1 eV on Cr)", "starting_structure": "a guess, made by putting other elements into another crystal's structure, and relaxing or resizing it with learned potentials"}, "ground_state": {"method": "r²SCAN+U", "program": "dft", "energy_above_hull_meV_per_atom": 74, "band_gap_eV": 0.0, "band_gap_with_spin_orbit_eV": 0.0, "magnetic_order": "ferromagnetic"}, "notes_on_the_results": {"notes": ["Both edges belong to the majority spin.", "The structure was relaxed as a metal's, since r²SCAN+U leaves it no gap.", "The remaining notes are on the crystal's structure and ground state.", "The ground state's Fermi level lies about 0.8 eV above a gap of about 1.0 eV, with 4 electrons between them for every 28 atoms.", "The crystal comes out as a metal with its U, which suits insulators: a U favours moments, and an order of charges or orbitals that would open a gap can be missed."]}, "run_times": {"this_property": ["HSE06 single point with band energies, 2 runs (28 atoms, 32 k-points, spin-polarised): 64 s (bands at 4 k-points) and 67 s (bands at 7 k-points) on 32 vCPUs (AMD EPYC)."]}}